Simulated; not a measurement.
{"material": "amorphous Si₅₉Al₄₁ oxynitride with 47% N", "family": "silicate glasses and oxynitrides", "design": {"base": "Si", "second": "Al", "second_percent": 41, "third": null, "third_percent": 0, "fourth": null, "fourth_percent": 0, "nitrogen": 47}, "nominal_atomic_percent": {"Al": 16.71, "N": 27.84, "O": 31.4, "Si": 24.05}, "method": "One cell of this glass, which learned potentials quenched from the melt and DFT then relaxed. One cell's values scatter about the glass's. Springs kept the hot anions from pairing. So fast a quench leaves more disorder than a real glass has, and the composition may really crystallise or unmix. VASP then calculated the cells in r²SCAN+rVV10 at one k-point, without spin. A cell counts as relaxed if no force is over 0.15 eV/Å. A learned potential proposes how the ions follow a strain or a field, and directions in which it slides are pinned. That can leave one cell's modulus a fifth too high. The moduli are Voigt's averages, an upper bound. Neighbours are counted within 1.32 times the cation's usual distance to its three nearest anions, and their means are over the cations. The mean bond length averages each kind of bond's median. The formation energy is from the elements' crystals and molecules, whose runs had their own cutoff and k-meshes, with no correction. The electrons' responses are plain r²SCAN's. The spectrum is of independent electrons on a finer mesh, with the empty bands raised by HSE06's shift. Tauc's line is fitted where α is 30,000 to 200,000 per cm, and no gap is given where it ends well below the cells' lowest transitions. The index is at 633 nm, from ε∞ in a finite field, with that spectrum's dispersion.", "check_against_measurements": {"summary": "Against measurements on dense films and bulk glasses of oxides and oxynitrides, this method's mean error, and its root-mean-square error in a change, were: density 1% low and 5% (45 cases); Young's modulus 18% low and 21% (29 cases); index 1% high and 3% (34 cases); dielectric constant κ 3% low and 37% (76 cases); Tauc gap 13% low and 23% (31 cases, and 1 with no value). Over amorphous materials of all sorts, they were 1% high and 2% for 50 bond lengths, and 1% high and 13% for 53 coordination numbers. No formation energy or thermal conductivity was compared.", "properties": {"density": {"bar": "met", "least_change_taken_as_resolved": "12%"}, "Young's modulus": {"bar": "missed, with an error in a change of 21% (23% among films), against a bar of 11% and 64% for predicting no change", "least_change_taken_as_resolved": "26%"}, "refractive index": {"bar": "missed, with an error in a change of 4.1% among films, against a bar of 3.5% and 19% for predicting no change", "least_change_taken_as_resolved": "7%"}, "dielectric constant κ": {"bar": "missed, with an error in a change of 37% (45% among films), against a bar of 15% and 90% for predicting no change", "least_change_taken_as_resolved": "57%"}, "Tauc gap": {"bar": "missed, with an error in a change of 23%, against a bar of 9% and 39% for predicting no change", "least_change_taken_as_resolved": "26%"}, "mean bond length": {"bar": "missed, with an error in a change of 2.7% among films, against a bar of 2% and 22% for predicting no change", "least_change_taken_as_resolved": "4%"}, "mean coordination number": {"bar": "missed, with an error in a change of 13% (15% among films), against a bar of 10% and 69% for predicting no change", "least_change_taken_as_resolved": "17%"}}}, "atoms_in_the_cell": {"Al": 17, "N": 27, "O": 31, "Si": 23}, "density_g_per_cm3": 2.949, "youngs_modulus_gpa": 163.049, "mean_coordination": 4.125, "mean_bond_length_angstrom": 1.758, "formation_energy_ev_per_atom": -2.11, "static_dielectric_constant": 8.402, "refractive_index": 1.813, "tauc_gap_ev": 5.258, "bulk_modulus_gpa": 133.728, "shear_modulus_gpa": 62.866, "electronic_dielectric_constant": 3.216, "hse06_gap_between_levels_at_gamma_ev": 4.312, "failures": [], "structure_from_the_learned_potential": {"cubic_cell_side_angstrom": 10.364, "positions_angstrom": {"Al": [[8.367, 8.772, 8.741], [4.598, 4.19, 5.876], [2.593, 7.835, 9.173], [4.449, 6.708, 6.82], [5.981, 3.385, 3.126], [7.11, 5.441, 5.129], [7.012, 8.49, 5.742], [7.024, 3.141, 7.434], [7.279, 3.392, 0.318], [2.673, 7.021, 4.111], [4.156, 2.496, 0.623], [7.794, 6.065, 2.276], [1.641, 5.34, 9.66], [4.227, 1.709, 6.282], [1.068, 6.269, 6.585], [8.867, 1.856, 8.837], [4.373, 9.565, 5.945]], "N": [[3.223, 1.901, 2.273], [4.217, 0.631, 4.601], [1.507, 1.451, 7.842], [9.546, 0.66, 5.808], [0.918, 4.258, 6.677], [7.085, 4.08, 8.98], [8.519, 6.78, 8.879], [0.27, 5.914, 0.368], [4.088, 7.11, 2.742], [9.717, 0.113, 8.606], [3.922, 0.247, 7.311], [7.479, 1.403, 7.72], [3.135, 6.291, 10.344], [1.718, 3.469, 4.016], [5.995, 9.541, 2.918], [5.841, 6.406, 9.651], [8.702, 2.276, 0.251], [0.725, 7.623, 4.93], [2.771, 5.849, 5.57], [1.146, 6.752, 8.406], [1.348, 0.049, 4.136], [2.044, 9.545, 9.386], [4.465, 3.776, 4.084], [3.106, 3.182, 6.501], [9.787, 1.623, 2.967], [9.459, 6.288, 3.056], [6.668, 10.256, 5.416]], "O": [[7.723, 5.157, 0.778], [3.253, 4.456, 1.835], [5.874, 2.982, 1.379], [8.188, 10.309, 1.378], [4.204, 7.965, 8.386], [0.063, 4.051, 2.153], [3.304, 9.577, 2.471], [3.636, 1.362, 9.781], [6.642, 1.872, 3.653], [1.742, 6.3, 2.558], [7.487, 7.729, 1.907], [0.317, 0.427, 0.794], [7.873, 7.122, 4.958], [9.59, 3.504, 4.777], [6.975, 4.92, 3.429], [7.843, 4.31, 6.247], [4.405, 3.892, 9.951], [5.584, 2.86, 6.467], [9.931, 8.482, 10.006], [3.04, 8.532, 5.177], [6.715, 8.987, 9.226], [3.977, 5.426, 7.919], [8.137, 9.062, 6.979], [8.875, 9.466, 3.653], [5.348, 8.073, 6.096], [4.761, 8.615, 0.551], [5.602, 5.634, 5.948], [1.83, 3.74, 9.164], [9.744, 5.854, 5.933], [1.122, 9.448, 6.76], [9.436, 3.125, 7.684]], "Si": [[2.942, 0.554, 3.306], [0.093, 3.122, 3.477], [9.943, 0.362, 4.121], [0.254, 5.659, 2.019], [7.385, 5.655, 9.499], [0.293, 0.435, 7.174], [2.896, 0.524, 8.629], [1.784, 3.111, 7.7], [7.907, 0.39, 6.504], [9.306, 1.168, 1.339], [9.545, 4.061, 6.331], [5.893, 0.517, 4.039], [1.489, 9.104, 5.237], [10.077, 6.896, 9.492], [0.458, 9.899, 9.83], [3.22, 6.087, 1.702], [3.173, 3.376, 3.101], [5.474, 8.073, 9.562], [4.631, 8.678, 2.177], [4.467, 5.376, 9.469], [2.142, 4.183, 5.484], [9.584, 6.881, 4.604], [7.667, 9.229, 2.448]]}}, "structure_relaxed_by_dft": {"cubic_cell_side_angstrom": 10.367, "positions_angstrom": {"Al": [[8.372, 8.785, 8.75], [4.604, 4.181, 5.882], [2.597, 7.837, 9.184], [4.433, 6.704, 6.801], [5.984, 3.386, 3.128], [7.112, 5.44, 5.133], [7.016, 8.488, 5.753], [7.027, 3.143, 7.435], [7.269, 3.39, 0.307], [2.674, 7.025, 4.11], [4.16, 2.5, 0.63], [7.791, 6.064, 2.276], [1.645, 5.334, 9.673], [4.236, 1.702, 6.291], [1.079, 6.267, 6.584], [8.87, 1.857, 8.842], [4.369, 9.558, 5.947]], "N": [[3.217, 1.907, 2.273], [4.217, 0.628, 4.61], [1.516, 1.445, 7.845], [9.548, 0.652, 5.811], [0.918, 4.254, 6.685], [7.072, 4.089, 8.976], [8.52, 6.787, 8.88], [0.271, 5.925, 0.367], [4.085, 7.118, 2.741], [9.719, 0.115, 8.61], [3.934, 0.243, 7.318], [7.483, 1.405, 7.728], [3.136, 6.299, 10.344], [1.716, 3.468, 4.023], [5.997, 9.552, 2.911], [5.844, 6.42, 9.653], [8.703, 2.284, 0.247], [0.732, 7.621, 4.922], [2.771, 5.855, 5.575], [1.151, 6.755, 8.415], [1.344, 0.052, 4.133], [2.048, 9.552, 9.392], [4.463, 3.775, 4.089], [3.107, 3.171, 6.506], [9.781, 1.63, 2.967], [9.459, 6.294, 3.056], [6.677, 10.255, 5.42]], "O": [[7.719, 5.159, 0.776], [3.244, 4.464, 1.843], [5.872, 2.973, 1.381], [8.195, 10.312, 1.377], [4.202, 7.963, 8.385], [0.07, 4.057, 2.154], [3.311, 9.585, 2.472], [3.649, 1.374, 9.782], [6.642, 1.875, 3.664], [1.738, 6.305, 2.561], [7.492, 7.729, 1.911], [0.313, 0.431, 0.792], [7.879, 7.12, 4.969], [9.591, 3.506, 4.78], [6.982, 4.918, 3.434], [7.854, 4.319, 6.257], [4.403, 3.906, 9.974], [5.597, 2.849, 6.459], [9.939, 8.489, 10.002], [3.038, 8.533, 5.182], [6.721, 9.001, 9.237], [3.992, 5.421, 7.913], [8.144, 9.059, 6.987], [8.878, 9.471, 3.65], [5.35, 8.07, 6.095], [4.757, 8.621, 0.549], [5.605, 5.624, 5.953], [1.827, 3.734, 9.175], [9.763, 5.855, 5.928], [1.117, 9.452, 6.755], [9.445, 3.118, 7.689]], "Si": [[2.944, 0.557, 3.306], [0.094, 3.126, 3.479], [9.939, 0.369, 4.121], [0.251, 5.667, 2.017], [7.383, 5.659, 9.5], [0.291, 0.438, 7.177], [2.911, 0.521, 8.637], [1.788, 3.106, 7.708], [7.904, 0.39, 6.51], [9.304, 1.177, 1.337], [9.551, 4.063, 6.337], [5.895, 0.516, 4.049], [1.482, 9.107, 5.23], [10.081, 6.899, 9.49], [0.461, 9.91, 9.83], [3.22, 6.093, 1.698], [3.172, 3.38, 3.105], [5.473, 8.085, 9.559], [4.636, 8.682, 2.177], [4.479, 5.38, 9.466], [2.147, 4.182, 5.493], [9.589, 6.889, 4.604], [7.666, 9.235, 2.446]]}}, "run_times": ["melt and quench on the learned potential PET-MAD-S 1.6 (with VASP's single points, to correct its pressure), 2 runs (101 to 103 atoms): 4,541 to 4,815 s each on 4 vCPUs (AMD EPYC).", "r²SCAN+rVV10 relaxation in VASP, 6 runs (98 to 103 atoms): 208 to 480 s each on 16 vCPUs (AMD EPYC, Intel Xeon).", "r²SCAN response to a field in VASP, 4 runs (98 to 103 atoms): 492 to 886 s each on 16 vCPUs (AMD EPYC, Intel Xeon).", "r²SCAN+rVV10 force constants in VASP, 4 runs (98 to 103 atoms): 321 to 739 s each on 16 vCPUs (AMD EPYC, Intel Xeon).", "r²SCAN+rVV10 elastic constants in VASP, 6 runs (98 to 103 atoms): 546 to 1,036 s each on 16 vCPUs (AMD EPYC, Intel Xeon).", "HSE06 levels in VASP, 4 runs (98 to 103 atoms): 85 to 160 s each on 16 vCPUs (AMD EPYC, Intel Xeon).", "r²SCAN optical spectrum in VASP, 4 runs (98 to 103 atoms): 363 to 975 s each on 16 vCPUs (AMD EPYC).", "melt and quench on the learned potential PET-MAD-S 1.6, 4 runs (98 to 103 atoms): 4,893 to 6,686 s each on 4 vCPUs (AMD EPYC, Intel Xeon)."]}